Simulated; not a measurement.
{"formula": "ScPt8", "space_group": "I4/mmm", "property": "electric field gradients and quadrupole couplings", "method": {"name": "r²SCAN", "program": "dft", "known_error": "These runs use's own PAW data, which differ from the ground state's."}, "notes": ["The gradients are for atoms at rest. Vzz is the tensor's principal value of largest size. A coupling is the size of eQVzz/h, for the isotope's tabulated quadrupole moment Q (Stone, IAEA, INDC(NDS)-0833, 2021). A site's number counts its element's sites in the structure's order.", "Spin–orbit coupling is left out, which can move the gradients at and beside Pt. In our tests it moved some heavy elements' by next to nothing, and Bi's in Bi₂Se₃ by over half."], "caution": "Some of these results are doubtful; see the notes after them.", "values": {"sites": {"Sc": {"Vzz_1e21_V_per_m2": -0.33, "asymmetry": 0.0, "isotope": "45Sc", "quadrupole_coupling_size_MHz": 1.74, "highest_NQR_line_MHz": 0.374}, "Pt1": {"Vzz_1e21_V_per_m2": -1.84, "asymmetry": 0.52, "Vzz_axis": "at right angles to c"}, "Pt2": {"Vzz_1e21_V_per_m2": -0.62, "asymmetry": 0.55, "Vzz_axis": "along c"}}}, "structure": {"cell": {"a": 8.401, "c": 3.949}, "sites": [["Sc", "2a", 0, 0, 0], ["Pt", "8h", 0.3354, 0.3354, 0], ["Pt", "8i", 0.3312, 0, 0]], "relaxed_in": "r²SCAN", "starting_structure": "a calculated one, made by putting other elements into a structure from the Materials Project or the Crystallography Open Database and relaxing it with the learned potential PET-OMat"}, "ground_state": {"method": "r²SCAN", "program": "dft", "energy_above_hull_meV_per_atom": 0, "magnetic_order": "none"}, "notes_on_the_results": {"notes": ["At Pt1, a coarser mesh of k-points changes the gradient by 6%.", "At Pt2, a coarser mesh of k-points changes the gradient by 21%.", "By Löwdin's projections in the DFT code, Pt1's d orbitals hold 8.97 electrons, and dxy + dx²−y² − (dxz + dyz)/2 − dz² is +0.09, with z along the axis of Vzz; Pt2's d orbitals hold 8.96 electrons, and dxy + dx²−y² − (dxz + dyz)/2 − dz² is +0.05, with z along the axis of Vzz. These counts move charge from anions to cations, so they compare only between sites with like neighbours, and to about 0.03 electron. A positive imbalance makes Vzz more positive, but uneven p orbitals, which aren't counted, often outweigh it.", "The gradient at Pt1 and Pt2 is what is left of large parts that cancel.", "At Sc, a coarser mesh of k-points may change the gradient by up to a quarter, or by 0.04 × 10²¹ V/m² where it is small.", "We haven't compared a gradient at Pt1 and Pt2 with measurement, so the known error doesn't cover it."]}, "run_times": {"this_property": ["r²SCAN single point with electric field gradients (9 atoms, 3,000 k-points): 1.9 min on 4 vCPUs (Intel Xeon).", "r²SCAN single point with electric field gradients on a coarser k-mesh as a check (9 atoms, 1,440 k-points): 48 s on 4 vCPUs (Intel Xeon).", "r²SCAN single point (9 atoms, 648 k-points): 19 s on 4 vCPUs (AMD EPYC).", "Together these used 12 vCPU-minutes."]}}